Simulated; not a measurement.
{"formula": "Ni3ZnC", "space_group": "Pm-3m", "property": "Raman spectrum", "method": {"name": "harmonic modes at Γ, from force constants by perturbation theory in r²SCAN", "program": "The DFT code, with our own scripts for the modes and their symmetries", "known_error": "In our tests on 8 metals, half of 23 measured Raman lines were met within 2.1%, but three were 13 to 15% off."}, "notes": ["The k-points can move a metal's low modes far: in our tests a denser mesh raised one by half in one metal, and made a large imaginary one real in another."], "caution": "Some of these results are doubtful; see the notes after them.", "values": {"lines_allowed_by_symmetry": 0, "strongest_line_cm-1": null, "strongest_line_percent_of_area": null, "strongest_line_efficiency_1e-9_per_cm_per_sr": 0, "total_efficiency_1e-9_per_cm_per_sr": 0, "lines": [], "optical_modes_by_where_symmetry_allows_them": {"infrared": "3T1u", "neither Raman nor infrared": "T2u"}}, "structure": {"cell": {"a": 3.732}, "sites": [["Ni", "3c", 0, 0.5, 0.5], ["Zn", "1a", 0, 0, 0], ["C", "1b", 0.5, 0.5, 0.5]], "relaxed_in": "r²SCAN", "starting_structure": "a calculated one from the Materials Project"}, "ground_state": {"method": "r²SCAN", "program": "dft", "energy_above_hull_meV_per_atom": 108, "magnetic_order": "none"}, "notes_on_the_results": {"notes": ["There is no first-order Raman line. Weaker scattering by pairs of phonons isn't calculated.", "Its harmonic spectrum, by frozen waves, has a mode of 47i cm⁻¹ at X, so the crystal may distort at 0 K, and all of this is for the undistorted structure."]}, "run_times": {"this_property": ["r²SCAN DFPT Γ-point phonons with their ground state (5 atoms, 13×13×13 k-mesh): 2.7 min on 16 vCPUs (AMD EPYC)."]}}